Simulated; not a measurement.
{"formula": "LaNiSiH", "space_group": "P4/nmm", "property": "plasma frequency and Fermi velocity", "method": {"name": "r²SCAN", "program": "The DFT code and BoltzTraP2 26.3.1", "known_error": "In our tests on 28 metals, its plasma frequencies missed the measured ones by 13% in the median and were mostly too high, most of all in the magnets Fe and FeSn, at 1.7 and 2.6 times the measured."}, "notes": ["BoltzTraP2 interpolated the bands from 369 irreducible k-points. The sums over the Fermi surface are at 300 K, without spin–orbit coupling. The plasma frequency is Drude's, unscreened. All electrons are taken to have one mean free path λ, which isn't calculated. Correlations that make electrons heavier are left out."], "structure": {"origin_choice": 2, "cell": {"a": 4.021, "c": 7.969}, "sites": [["La", "2c", 0.25, 0.25, 0.3224], ["Ni", "2a", 0.75, 0.25, 0], ["Si", "2c", 0.25, 0.25, 0.8624], ["H", "2b", 0.75, 0.25, 0.5]], "relaxed_in": "r²SCAN", "starting_structure": "a calculated one, made by putting other elements into a structure from the Materials Project or the Crystallography Open Database and relaxing it with the learned potential PET-OMat"}, "values": {"plasma_frequency_eV": 4.22, "rms_fermi_velocity_1e5_m_per_s": 4.45, "resistivity_times_mean_free_path_1e-16_ohm_m2": 13.1, "lowest_plasma_frequency_eV": 2.97, "highest_plasma_frequency_eV": 4.72, "resistivity_times_mean_free_path_along_best_axis_1e-16_ohm_m2": 10.5, "resistivity_times_mean_free_path_along_worst_axis_1e-16_ohm_m2": 25.7}, "ground_state": {"method": "r²SCAN", "program": "dft", "energy_above_hull_meV_per_atom": 0, "magnetic_order": "none"}, "notes_on_the_results": {"notes": ["The plasma frequency is 4.72 eV in the ab plane and 2.97 along c, with a root mean square of 4.22. On their own k-mesh, these sums have 0.55 states per eV and atom at the Fermi level.", "The resistivity times λ is 10.5 × 10⁻¹⁶ Ω m² in the ab plane and 25.7 along c, with a harmonic mean of 13.1."]}, "run_times": {"this_property": ["r²SCAN single point with band energies, 2 runs (8 atoms, 384 k-points): 12 s (bands at 65 k-points) and 14 s (bands at 160 k-points) on 4 vCPUs (Intel Xeon).", "r²SCAN single point with band energies, 3 runs (8 atoms, 384 k-points): from 6 s (bands at 369 k-points) to 16 s (bands at 320 k-points) on 16 vCPUs (Intel Xeon), summing to 33 s.", "BoltzTraP2, band interpolation and Boltzmann transport, 3 runs (8 atoms, 4 bands): from 6 s (65 irreducible k-points) to 6 s (369 irreducible k-points) on 4 vCPUs (AMD EPYC), summing to 18 s.", "Together these used 12 vCPU-minutes."]}}